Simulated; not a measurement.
{"formula": "SrCa2Ni2", "space_group": "C2/c", "property": "electric field gradients and quadrupole couplings", "method": {"name": "r²SCAN", "program": "our DFT code", "known_error": "In our tests on 74 crystals, none a known magnet or with a U, 83 quadrupole couplings lay typically 10% from the measured ones, but small ones can be far off, and in four salts with nearly degenerate d orbitals Fe's Mössbauer splittings were mostly 1.6 to 3 times too large."}, "notes": ["The gradients are for atoms at rest. Vzz is the tensor's principal value of largest size. A coupling is the size of eQVzz/h, for the isotope's tabulated quadrupole moment Q (Stone, IAEA, INDC(NDS)-0833, 2021).", "The gradient at Ni is less sure than the known error says. In our repeats of gradients over 0.3 × 10²¹ V/m² that passed our other checks, our DFT code's and VASP's sizes differed by over a quarter at 17 of 48 sites of Ni and 12 of 44 of Ir, against 4% of all others.", "The gradients are those of the magnetic state, whose order, uneven filling of the orbitals or slight distortion can give a site a gradient or an asymmetry that the structure's symmetry forbids. Where it makes a site's atoms differ, the largest is given. An NQR line leaves out the hyperfine field of that order, which would split it."], "caution": "Some of these results are doubtful; see the notes after them.", "values": {"sites": {"Sr": {"Vzz_1e21_V_per_m2": -6.44, "asymmetry": 0.76, "isotope": "87Sr", "quadrupole_coupling_size_MHz": 47.5, "highest_NQR_line_MHz": 7.53}, "Ca": {"Vzz_1e21_V_per_m2": 2.47, "asymmetry": 0.85, "Vzz_axis": "at 74° to its shortest bond (to Ni)", "isotope": "43Ca", "quadrupole_coupling_size_MHz": 2.43, "highest_NQR_line_MHz": 0.481}, "Ni": {"Vzz_1e21_V_per_m2": -2.24, "asymmetry": 0.43, "isotope": "61Ni", "quadrupole_coupling_size_MHz": 8.76, "highest_NQR_line_MHz": 4.51}}}, "structure": {"cell": {"a": 13.604, "b": 6.178, "c": 7.622, "beta": 119.25}, "sites": [["Sr", "4e", 0, 0.119, 0.25], ["Ca", "8f", 0.1997, 0.4281, 0.7947], ["Ni", "8f", 0.0354, 0.3839, 0.9228]], "relaxed_in": "r²SCAN", "starting_structure": "a calculated one from the Alexandria database"}, "ground_state": {"method": "r²SCAN", "program": "our DFT code", "energy_above_hull_meV_per_atom": 131, "magnetic_order": "ferromagnetic", "kind_of_order_is_decided_in_this_method": false}, "notes_on_the_results": {"notes": ["At Sr and Ni, a coarser mesh of k-points may change the gradient by up to a quarter, or by 0.04 × 10²¹ V/m² where it is small.", "Where the asymmetry is near 1, Vzz's sign and axis say little.", "The remaining notes are on the crystal's structure and ground state.", "The magnetic order is undecided, since the lowest states are too close to rank with confidence. DFT often gives a metal weak moments that the real one lacks, so this one's may not be real."]}, "run_times": {"this_property": ["Our DFT code, r²SCAN single point with electric field gradients, 2 runs (10 atoms, spin-polarised): 1.7 min (784 k-points) and 7.5 min (1,485 k-points) on 16 vCPUs."]}}